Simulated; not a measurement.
{"formula": "Rb2CuVBr6", "space_group": "P-3m1", "property": "magnetic ordering temperature, exchange couplings and magnons", "method": {"name": "r²SCAN linear response, with a classical Monte Carlo", "program": "The DFT code and UppASD 6.0.2"}, "notes": ["These values belong to the calculated collinear order, which may well not be the real one, and another order would have others.", "The spins are turned slightly, with all the electrons free to relax, and the energy is mapped on E = −Σ J e·e over pairs of unit vectors, so a positive J favours parallel spins.", "The response leaves out the U with which the crystal was relaxed.", "The Curie–Weiss temperature is much rougher than an ordering temperature, and can have the wrong sign where couplings compete.", "A coupling's neighbours are the number of such pairs that an atom of its first site has, on average.", "The remaining notes are on the crystal's structure and ground state.", "r²SCAN binds monovalent Cu in halides too weakly against divalent Cu and the metal, by 0.3 to 0.5 eV for each Cu atom in our tests against measurement. So it makes the real CuCl, CuBr and CuI unstable, and halides with less Cu too stable.", "r²SCAN+U+rVV10 can choose the wrong magnetic order, or give one to a crystal that really has none."], "caution": "Some of these results are doubtful; see the notes after them.", "values": {"curie_temperature_K": 20, "mean_field_temperature_K": 28, "curie_weiss_temperature_K": 28, "model_keeps_the_order": true, "magnon_bandwidth_meV": 12, "mean_spins_with_what_they_induce_μB": {"V": 2.0}, "chief_couplings": [{"pair": "V–V", "distance_Å": 6.08, "neighbours": 2, "J_meV": 2.31}, {"pair": "V–V", "distance_Å": 7.36, "neighbours": 6, "J_meV": 0.16}, {"pair": "V–V", "distance_Å": 9.55, "neighbours": 12, "J_meV": 0.11}]}, "structure": {"cell": {"a": 7.356, "c": 6.083}, "sites": [["Rb", "2d", "1/3", "2/3", 0.2493], ["Cu", "1a", 0, 0, 0], ["V", "1b", 0, 0, 0.5], ["Br", "6i", 0.1653, 0.8347, 0.7404]], "relaxed_in": "r²SCAN+U+rVV10 (U = 1 eV on V)", "starting_structure": "a calculated one, made by putting other elements into a structure from the Materials Project or the Crystallography Open Database and relaxing it with the learned potential PET-OMat"}, "ground_state": {"method": "r²SCAN+U+rVV10", "program": "dft", "energy_above_hull_meV_per_atom": 7, "magnetic_order": "ferromagnetic", "kind_of_order_is_decided_in_this_method": false}, "notes_on_the_results": {"notes": ["An oxide or a halide without a gap is often a false metal, whose couplings can be far from the real crystal's.", "In this calculation it is a metal. The moment on Cu (0.11 μB) counts as induced, and not as a spin. Induced moments are by Hirshfeld's partitioning.", "All of one atom's couplings add up to: V +7.24 meV. The model fades them out between 12 and 24 Å, and each sum is of the faded ones, though the chief couplings are given whole.", "In the model this order is stable against every small turn, so no spiral, canting or other order lies lower.", "The magnons are from linear spin-wave theory without anisotropy, and the stiffness D of ħω = Dq² is 63 meV Å², the geometric mean of three principal values that run from 47 to 110. That is an exchange stiffness A of 0.18 pJ/m. But the long waves depend too much on distant couplings for that to be given as a value. The higher magnons would be broadened by the electrons' spin flips.", "The response is on a k-mesh of 384 points, with a smearing of 0.1 eV.", "A metal's distant couplings converge slowly. In our test on 142 metals of up to 16 atoms, by the force theorem, a k-mesh 1.5 times as fine, with the couplings faded out by 36 Å, changed the mean-field temperature by a median 1%. It changed those stiffnesses and magnon speeds that we would give as values by a median 3%, and one in ten by over 14%, and it reversed the order's stability against small turns in 9 of the metals.", "The remaining notes are on the crystal's structure and ground state.", "The magnetic order is undecided, since the lowest states are too close to rank with confidence.", "The V ions lie on a symmetry axis and, by a rough count from the net moment, may have their d level partly filled. Uniform strains that split it led to no clearly lower state, but no run started from a Jahn–Teller distortion that alternates from ion to ion. So r²SCAN+U+rVV10 could have missed a gap that needs such a distortion, or an order of the orbitals or charges.", "The crystal comes out as a metal with its U, which suits insulators: a U favours moments, and an order of charges or orbitals that would open a gap can be missed."]}, "run_times": {"this_property": ["r²SCAN single point (10 atoms, 80 k-points, spin-polarised, light settings): 33 s on 4 vCPUs (Intel Xeon).", "r²SCAN single point with exchange couplings (10 atoms, 384 k-points, spin-polarised): 12 min on 4 vCPUs (Intel Xeon).", "UppASD, classical Heisenberg Monte Carlo temperature scan with the model's ground state and spin waves (1 spin and 105 couplings per cell, supercells of some thousands of spins): 1.8 min on 2 vCPUs (Intel Xeon).", "Together these used 53 vCPU-minutes."]}}